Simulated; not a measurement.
{"formula": "MgCdTe2", "space_group": "P-4m2", "property": "point defect", "of": {"defect": "Pr on Cd's site"}, "method": {"name": "HSE06 supercell at one k-point, with the atoms held where r²SCAN+rVV10 left them after a search in PBEsol, and corrected for its size, with the 4f electrons of Pr held in the core, as many as Pr³⁺ has", "program": "VASP 6.6.1, with our DFT code for the band gap and the permittivities, and pydefect 0.10.1 for the correction", "known_error": "This sort of defect wasn't checked systematically, but donors' levels deeper than 0.1 eV were 0.3 eV from measured ones on average, and anion vacancies' 0.5 eV; any level at which the 4f shell of Pr gains or loses an electron is missing, and so is any charge that needs one."}, "notes": ["Charges from +1 to −3 were calculated, in a supercell of 48 atoms whose images lie 12.1 Å apart. There, at one mean-value k-point, away from Γ, VASP relaxed 20 defect structures with PBEsol, and then, with r²SCAN+rVV10, the best at each charge that the defect held. A relaxation stops, often at its first step in the second functional, once it is predicted to gain under 4 meV more in the first or 8 meV in the second, and that gain is counted. One that runs out of steps may have up to 50 meV left. The size correction (after Kumagai and Oba) uses a static permittivity of 8.6 to 8.7 by axis.", "Only the nearest neighbours are listed, so longer bonds may be left out.", "The remaining notes are on the crystal's structure and ground state.", "The gap in r²SCAN+rVV10 is typically 20 to 30% too narrow, by our tests.", "With spin–orbit coupling a gap in r²SCAN+rVV10 is usually too narrow, so it needn't be nearer the real one than the gap without."], "caution": "Some of these results are doubtful; see the notes after them.", "structure": {"cell": {"a": 4.589, "c": 6.454}, "sites": [["Mg", "1a", 0, 0, 0], ["Cd", "1c", 0.5, 0.5, 0.5], ["Te", "2g", 0, 0.5, 0.2445]], "relaxed_in": "r²SCAN+rVV10", "starting_structure": "a calculated one from the Materials Project"}, "values": {"host_band_gap_eV": 2.37, "stable_charges": [1, 0, -1], "transition_levels": [{"charges": "+1/0", "above_valence_band_eV": 2.34, "below_conduction_band_eV": 0.03, "kind": "shallow donor"}, {"charges": "0/-1", "above_valence_band_eV": 2.34, "below_conduction_band_eV": 0.02}]}, "ground_state": {"method": "r²SCAN+rVV10", "program": "our DFT code", "energy_above_hull_meV_per_atom": 3, "magnetic_order": "none"}, "notes_on_the_results": {"notes": ["VASP then ran HSE06 on four of the defect's structures and on the perfect cell, with the atoms held. Those are the states that were stable in r²SCAN or might become so, and the hybrid hasn't tested any other charge. The valence-band top is the perfect cell's highest level, moved by r²SCAN's step from its k-point to the true top, and the gap of 2.4 eV is HSE06's by our DFT code. These values leave out spin–orbit coupling, which narrows the ground state's gap by 0.25 eV.", "As the Fermi level rises through the gap, the defect's charge goes from +1 to 0, then −1. (+1/0) is shallow: no deeper state of its electron was found, and a hydrogen-like model with a calculated band mass of 0.17 free-electron masses binds it by roughly 0.03 eV. (0/−1) lies 2.34 eV above the valence-band top and 0.02 eV below the conduction-band bottom.", "Counting from the valence-band top, the study from r²SCAN+rVV10's energies, in the same gap, has (+1/−1) at 2.24 eV.", "At a charge of +1, it has 4 Te at 3.04 Å, where Cd had 4 Te at 2.83 Å. At a charge of −1, it has 4 Te at 3.05 to 3.16 Å and 1 Cd at 3.10 Å, where Cd had 4 Te at 2.83 Å, and lies 0.3 Å off the site, and one Cd atom has moved 1.8 Å towards the defect's site.", "At a charge of −3 at least one starting structure didn't settle, or rearranged the whole cell, and is left out. The 4f electrons of Pr are held in the core, so any band edge, level or trapping that they would bring is left out.", "A shallow level's depth isn't the hybrid's own, since the model takes its mass and permittivity from the study in r²SCAN. The level (0/−1) lies so near the conduction-band bottom that the charge −1 may not be stable."]}, "run_times": {"this_property": ["Our DFT code, r²SCAN single point, 2 runs (4 atoms): 6 s (64 k-points) and 6 s (256 k-points) on 4 vCPUs (AMD EPYC).", "Our DFT code, r²SCAN single point with band energies, 3 runs (4 atoms): from 4 s (245 k-points, bands at 4 k-points) to 9 s (64 k-points, bands at 66 k-points) on 4 vCPUs, summing to 19 s.", "Our DFT code, HSE06 single point with band energies (4 atoms, 64 k-points, bands at 1 k-point): 11 s on 16 vCPUs (AMD EPYC).", "Our DFT code, r²SCAN DFPT Γ-point phonons, permittivity and Born charges with their ground state (4 atoms, 108 k-points, further k-points of its own for the field's response): 1.9 min on 4 vCPUs (Intel Xeon Platinum 8259CL).", "pydefect, finite-size charge corrections, 28 runs: 1 to 3 s each on 4 vCPUs, summing to 61 s.", "Its runs, timed or not, include those on the perfect crystal, and the semilocal search for the defect's structures."]}}